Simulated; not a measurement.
{"formula": "Fe4ZnAl5", "space_group": "Pmmm", "property": "orbital make-up of the electronic states", "method": {"name": "r²SCAN, with Löwdin's projections of the states", "program": "our DFT code", "known_error": "In our tests on 61 crystals, our DFT code and VASP agreed within 0.05 eV on a centre and 1 point on a share nine times in ten, but another choice of orbitals often changes a share by 10 to 60% of itself, and typically moves a centre by 0.1 eV, or by 0.3 for an early metal's d and 0.7 for a metal's p."}, "notes": ["Our DFT code projects the states on free atoms' orbitals, made orthogonal by Löwdin's method, and our own script averages over energy, so counts and shares are approximate.", "A shell's centre is the mean energy of the middle 80% of its filled states, over all its element's atoms, and its marks are the means around their 10% and 90% points. Its count includes its share of the bonds, so a formally empty shell has one too.", "In our tests against measurement (in arXiv:1505.05245 and arXiv:2007.11150), r²SCAN put the d states of Zn and Cd 1.6 to 3.2 eV too high.", "Energies are from the Fermi level, and states are counted down to −12 eV, or −17 for Zn 3d and Al 3p. A shell may have gaps between its marks, so its centre is a mean and needn't be a level. Weight in a distant band can pull a mark far out, and the centre too.", "Densities of states are of both spins, and are converged to about 5%, except beside narrow peaks and in dips. Those at the Fermi level are averaged over about 0.1 eV, so beside a steep edge they take in its tail.", "The rest of the states lies in shells that aren't named, such as most elements' outer s, or in no orbital, as between the atoms. Most metals' empty p shells aren't projected on, so their neighbours' counts and shares take in part of that weight.", "The remaining notes are on the crystal's structure and ground state.", "r²SCAN puts the magnetic metals Cr, Fe and Co too low in energy beside many of their compounds, so one that has been made can seem unstable, most of all where that element is among its competing phases.", "r²SCAN can give a metal moments that are too large, or that the real one lacks, and can choose the wrong order."], "caution": "The crystal's structure or ground state is in some doubt; see the notes after the results.", "values": {"filled_shells": {"Fe 3d": {"electrons_per_atom": 6.9, "centre_eV": -2.38, "lower_mark_eV": -4.3, "upper_mark_eV": -0.7}, "Zn 3d": {"electrons_per_atom": 9.9, "centre_eV": -8.28, "lower_mark_eV": -8.7, "upper_mark_eV": -7.8}, "Al 3p": {"electrons_per_atom": 2.5, "centre_eV": -4.27, "lower_mark_eV": -8.4, "upper_mark_eV": -1.2}}, "states_at_the_fermi_level_per_eV_per_atom": 0.33, "mean_states_per_eV_per_atom_in_ranges_from_the_fermi_level": {"−1.5 to 0 eV": 0.72, "−0.3 to 0 eV": 0.32, "0 to 0.3 eV": 0.45, "0 to 1.5 eV": 0.51}, "shares_at_the_fermi_level_percent": {"Fe 3d": 67, "Al 3p": 20, "Zn 3d": 1, "the rest": 13}, "states_at_the_fermi_level_per_eV_per_atom_of_its_element": {"Fe 3d": 0.55, "Zn 3d": 0.017, "Al 3p": 0.13}}, "structure": {"cell": {"a": 2.79, "b": 3.366, "c": 13.772}, "sites": [["Fe", "2q", 0, 0, 0.2012], ["Fe", "2q", 0, 0, 0.401], ["Zn", "1a", 0, 0, 0], ["Al", "1h", 0.5, 0.5, 0.5], ["Al", "2t", 0.5, 0.5, 0.1092], ["Al", "2t", 0.5, 0.5, 0.3017]], "relaxed_in": "r²SCAN", "starting_structure": "a calculated one from the Alexandria database"}, "ground_state": {"method": "r²SCAN", "program": "our DFT code", "energy_above_hull_meV_per_atom": 68, "magnetic_order": "antiferromagnetic"}, "notes_on_the_results": {"notes": ["Within 1.5 eV of the Fermi level the density of states, per eV and atom and averaged over about 0.1 eV, is highest (0.99) at −1.20 eV. Within 1.5 eV of the Fermi level it is lowest (0.32) at −0.05 eV.", "The remaining notes are on the crystal's structure and ground state.", "The crystal's relaxation began in space group P4/mmm with 10 atoms in the primitive cell, and didn't keep that symmetry.", "Against the structure on which the magnetic orders were first compared, the lowest one's relaxation strains the crystal by up to 10.3%."]}, "run_times": {"this_property": ["Our DFT code, r²SCAN single point with density of states (20 atoms, 539 k-points, 2,880-point k-mesh for the density of states, spin-polarised): 3.0 min on 16 vCPUs (AMD EPYC)."]}}